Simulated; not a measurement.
{"formula": "Sc2MgZr4", "space_group": "Cmmm", "property": "relaxed structure and formation energy", "method": {"name": "r²SCAN", "program": "dft", "known_error": "On alloys and other crystals with few anions or none in our tests, it missed measured formation enthalpies by 0.05 eV per atom and volumes by 1.5% on average. Its competing phases and elements may have used any of our builds. Put on one zero, their energies agreed within 0.13 meV per atom in nine of ten, but about one magnetic run in fifty ended in another state."}, "notes": ["A learned potential took the relaxation's first steps, and DFT finished it. No distortion of lower symmetry was looked for, except any that an order of spins or orbitals brings, so the crystal may be unstable against one.", "The hull is built from a list of measured and predicted phases of these elements, in the same method. Most of those were relaxed by a learned potential and then loosely by DFT, which in a few left the potential's cell as it was.", "In our tests the cohesive energies of 22 transition metals missed by 0.4 eV per atom on average, and a compound carries its elements' errors in proportion.", "The states at the Fermi level are averaged over about 0.1 eV.", "A label such as Zr1 counts that element's sites, in the structure's order.", "The formation energy is relative to hcp Sc (ferromagnetic in r²SCAN, unlike the real metal; the moments lower that metal by about 40 meV per Sc atom), hcp Mg and ω-Zr (lower in r²SCAN than its usual form).", "Our list of phases has no other structure of this formula, so none was compared."], "caution": "Some of these results are doubtful; see the notes after them.", "structure": {"cell": {"a": 3.141, "b": 34.283, "c": 3.106}, "sites": [["Sc", "4i", 0, 0.2065, 0], ["Mg", "2c", 0.5, 0, 0.5], ["Zr", "4i", 0, 0.071, 0], ["Zr", "4j", 0, 0.3622, 0.5]], "relaxed_in": "r²SCAN", "before_relaxation": {"source": "a calculated one from the Alexandria database", "space_group": "Cmmm", "cell": {"a": 3.151, "b": 33.676, "c": 3.124}, "sites": [["Sc", "4i", 0, 0.2066, 0], ["Mg", "2c", 0.5, 0, 0.5], ["Zr", "4i", 0, 0.0713, 0], ["Zr", "4j", 0, 0.3607, 0.5]]}}, "values": {"formation_energy_eV_per_atom": 0.089, "energy_above_hull_meV_per_atom": 117, "cohesive_energy_eV_per_atom": 4.56, "band_gap_eV": 0.0, "states_at_fermi_level_per_eV_per_atom": 1.19, "unenhanced_sommerfeld_coefficient_mJ_per_K2_per_mol_of_atoms": 2.8, "density_g_per_cm3": 4.76, "volume_Å3_per_atom": 23.9, "magnetic_order": "ferromagnetic", "kind_of_order_is_decided_in_this_method": false, "net_moment_μB_per_formula_unit": 0.76, "dimensions_of_bonding": 3, "is_polar": false, "nearest_neighbours_Å": {"Mg–Mg": 3.11, "Sc–Sc": 3.11, "Zr–Zr": 3.11}, "neighbours": {"Sc": "6 Sc (2 at 3.11, 2 at 3.14 and 2 at 3.37 Å) and 4 Zr at 3.23 Å", "Mg": "4 Mg (2 at 3.11 and 2 at 3.14 Å) and 8 Zr at 3.29 Å [cuboctahedron]", "Zr1": "8 Zr (2 at 3.11, 2 at 3.14 and 4 at 3.18 Å) and 4 Mg at 3.29 Å [cuboctahedron]", "Zr2": "8 Zr (2 at 3.11, 2 at 3.14 and 4 at 3.18 Å) and 4 Sc at 3.23 Å [cuboctahedron]"}, "lowest_mixture_of_other_formulas": [{"formula": "ScZr8", "space_group": "P6/mmm", "share_of_atoms": 0.503, "formation_energy_eV_per_atom": -0.02, "structure_is_by_analogy": true}, {"formula": "Sc2MgZr", "space_group": "P4/mmm", "share_of_atoms": 0.422, "formation_energy_eV_per_atom": -0.032, "structure_is_from": "OQMD"}, {"formula": "ScMg2Zr", "space_group": "P4mm", "share_of_atoms": 0.074, "formation_energy_eV_per_atom": -0.057, "structure_is_from": "Alexandria"}], "energy_above_that_mixture_meV_per_atom": 117}, "notes_on_the_results": {"notes": ["The magnetic order is undecided, since the lowest states are too close to rank with confidence. DFT often gives a metal weak moments that the real one lacks, so this one's may not be real."]}, "run_times": {"relaxation_and_ground_state": ["The learned potential PET-MAD, first guess at the structure, which DFT may not use (7 atoms): 13 s on 4 vCPUs (Intel Xeon).", "r²SCAN single point, 12 runs: from 10 s (7 atoms, 176 k-points, light settings) to 55 s (14 atoms, 90 k-points, spin-polarised, light settings) on 4 vCPUs, summing to 4.4 min.", "r²SCAN single point, 10 runs (spin-polarised): from 11 s (7 atoms, 484 k-points) to 37 s (14 atoms, 162 k-points, light settings) on 16 vCPUs, summing to 3.6 min.", "r²SCAN relaxation, 3 runs (7 atoms): from 10 s (484 k-points, 4 steps) to 20 s (240 k-points, spin-polarised, 6 steps) on 16 vCPUs (AMD EPYC), summing to 50 s.", "r²SCAN single point with band energies (7 atoms, 484 k-points, bands at 263 k-points, spin-polarised): 22 s on 16 vCPUs (AMD EPYC).", "Together these used 96 vCPU-minutes."]}}